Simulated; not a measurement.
{"formula": "Rb2ScPuO6", "space_group": "Fm-3m", "property": "band gap", "method": {"name": "HSE06, without phonons or spin–orbit coupling", "program": "dft", "known_error": "We have no test on such magnets, and in our tests on four magnetic dioxides of actinides HSE06 missed the measured gap by 0.3 eV on average."}, "notes": ["Whether the gap is direct is judged in the zone of the magnetic cell, which is twice as large as the crystal's primitive cell and folds its bands.", "Spin–orbit coupling, which is left out, splits a partly filled f shell, and may change this gap markedly.", "The remaining notes are on the crystal's structure and ground state.", "A partly filled 5f shell has several states in r²SCAN, and a calculation can end in one that is up to 0.1 eV per atom above the lowest, with another gap and another ranking of the magnetic orders.", "r²SCAN puts the filled 5f levels of plutonium too high and the empty ones too low, so the real gap may be much wider than r²SCAN's, as it was by 1.5 to 2 eV in our tests of three dioxides.", "r²SCAN can choose the wrong magnetic order, or give one to a crystal that really has none."], "caution": "The crystal's structure or ground state is in some doubt; see the notes after the results.", "values": {"band_gap_eV": 2.8, "gap_type": "indirect", "least_direct_gap_eV": 2.84, "band_gap_with_spin_orbit_eV": null}, "structure": {"cell": {"a": 8.331}, "sites": [["Rb", "8c", 0.25, 0.25, 0.25], ["Sc", "4a", 0, 0, 0], ["Pu", "4b", 0.5, 0.5, 0.5], ["O", "24e", 0.2578, 0, 0]], "relaxed_in": "r²SCAN", "starting_structure": "a calculated one from the Alexandria database"}, "ground_state": {"method": "r²SCAN", "program": "dft", "energy_above_hull_meV_per_atom": 30, "band_gap_eV": 1.84, "band_gap_with_spin_orbit_eV": 1.43, "magnetic_order": "antiferromagnetic"}, "notes_on_the_results": {"notes": ["HSE06 with spin–orbit coupling isn't set up here for magnets. The change that the coupling makes in r²SCAN would leave a gap of 2.39 eV, but what it does to this partly filled shell there needn't hold in HSE06.", "The remaining notes are on the crystal's structure and ground state.", "The ground state's moments on plutonium are the spins alone, without the orbital moments that spin–orbit coupling brings. The real moments on plutonium, and their order, may be quite different, or they may vanish."]}, "run_times": {"this_property": ["HSE06 single point with band energies, 2 runs (20 atoms, 36 k-points, bands at 5 k-points, spin-polarised): 4.5 to 4.9 min each on 16 vCPUs (Intel Xeon).", "PBEsol+U single point, 2 runs (20 atoms, 16 k-points, spin-polarised): 7 to 8 s each on 4 vCPUs (AMD EPYC).", "PBEsol+U search for the lowest filling of the orbitals (20 atoms, 16 k-points, spin-polarised, light settings): 14 s on 4 vCPUs (AMD EPYC).", "Together these used 2.5 vCPU-hours."]}}